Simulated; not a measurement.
{"formula": "AuSbTe", "space_group": "C2/c", "property": "Seebeck coefficient against doping and temperature", "of": {"carriers": "electrons"}, "method": {"name": "Boltzmann equation at a constant relaxation time, on r²SCAN's bands with spin–orbit coupling and without rVV10", "program": "The DFT code and BoltzTraP2 26.3.1", "known_error": "In our tests on 18 doped crystals with gaps under 1 eV in r²SCAN, it missed 76 measured coefficients by 24 μV/K in the median, and nine in ten by under 100."}, "notes": ["BoltzTraP2 interpolated the bands from 787 k-points that symmetry leaves distinct, and misses further points near the edges by about 15 meV.", "Each mass is that of one parabolic band with as many electrons and the same conductivity or Seebeck coefficient. Those are of the electrons alone, and count the undoped crystal's own among them.", "The values without an axis are for grains of all orientations side by side. In so low a symmetry the axes are the conductivity's principal ones, which are found anew at each doping and temperature.", "While one sign of carrier conducts, the coefficient depends on how the relaxation time changes with energy, and not on its length. The second set of values has scattering in proportion to the density of states, which in doped crystals missed measurements by more, nearly always falling short, and sometimes had the wrong sign.", "The highest power factor is sought among the dopings of 10¹⁷ to 10²¹ per cm³ that give the coefficient the carriers' own sign, and leave the Fermi level within 0.5 eV of the gap.", "Doping only moves the Fermi level in the static crystal's bands, which is crude at 10²¹ per cm³. Phonon drag and polarons are left out, and whether the crystal can be so doped or so heated isn't calculated.", "The remaining notes are on the crystal's structure and ground state.", "Without spin–orbit coupling, a narrow gap in r²SCAN+rVV10 of a compound of Sb, Te, Hg or Tl can be too wide as well as too narrow."], "caution": "Some of these results are doubtful; see the notes after them.", "structure": {"cell": {"a": 12.053, "b": 4.527, "c": 12.442, "beta": 106}, "sites": [["Au", "8f", 0.1282, 0.2249, 0.1273], ["Sb", "8f", 0.0296, 0.2185, 0.9045], ["Te", "8f", 0.1995, 0.1507, 0.3544]], "relaxed_in": "r²SCAN+rVV10", "starting_structure": "a calculated one from the Open Quantum Materials Database"}, "values": {"seebeck_coefficient_microvolt_per_K": null}, "ground_state": {"method": "r²SCAN+rVV10", "program": "dft", "energy_above_hull_meV_per_atom": 0, "magnetic_order": "none"}, "notes_on_the_results": {"notes": ["The interpolation misses further points near the edges by about 15 meV, which is more than our check allows. So the figures are only a guide, and aren't counted as this crystal's values.", "The undoped crystal's own electrons and holes change the coefficient by 10 μV/K or more up to 10¹⁸ per cm³ at 300 K, up to 10¹⁹ at 600 K and up to 10²⁰ at 900 K, and the second set's often at heavier doping and lower temperature too. Those values hang on the gap, and on giving electrons and holes the same relaxation time. r²SCAN usually makes a gap too narrow. HSE06 gives these bands a gap of 0.40 eV.", "The bands have a gap of 0.22 eV, against a gap of 0.25 eV without spin–orbit coupling.", "Within 0.3 eV of their bottom, the conduction bands have minima at a point near k = (0.43, 0.48, −0.39) (4 valleys), at a point near k = (1, 0.38, 0) (2 valleys, 0.07 eV higher) and at a point near k = (0.33, 0, −0.14) (2 valleys, 0.23 eV higher). Here k is in the reciprocal axes of the conventional cell. Valleys with a barrier of under 15 meV between them count as one.", "The undoped values hang on the gap, and the coefficient above all on the assumption that electrons and holes have the same relaxation time. At 300 K the two sets disagree even in its sign, so the bands alone don't settle it."]}, "run_times": {"this_property": ["r²SCAN single point, 2 runs (12 atoms): 7 s (30 k-points) and 19 s (120 k-points) on 4 vCPUs (AMD EPYC).", "r²SCAN single point with band energies, 4 runs (12 atoms, 96 k-points): from 9 s (bands at 26 k-points) to 20 s (bands at 86 k-points) on 16 vCPUs, summing to 60 s.", "r²SCAN single point with band energies, 2 runs (12 atoms, 96 k-points, bands at 15 k-points): 17 to 22 s each on 4 vCPUs (AMD EPYC).", "r²SCAN+SOC single point with band energies, 7 runs (12 atoms, 80 k-points): from 38 s (bands at 36 k-points) to 87 s (bands at 125 k-points) on 16 vCPUs (AMD EPYC), summing to 8.4 min.", "BoltzTraP2, band interpolation and Boltzmann transport (12 atoms, 11 bands, 787 irreducible k-points): 21 s on 4 vCPUs (AMD EPYC).", "BoltzTraP2, band interpolation and search for valleys (12 atoms, 11 bands, 787 irreducible k-points): 18 s on 4 vCPUs (AMD EPYC).", "Together these used 2.6 vCPU-hours."]}}